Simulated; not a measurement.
{"series": "Core levels after adsorption of OHx on bare cubic TaN(100), distorted", "what_changes": "the number of H", "about": "These values are gathered from the members' own records, and the series may have further members that aren't given here. A pair of members is compared in the methods that have both. The methods disagree on it if two put it in opposite orders, each by more than any stated margin, and it's otherwise too close to tell if one is within that margin. Signs are counted likewise. A percentage is null where the mean size is within the margin. Agreement between methods doesn't show that they're right.", "quantities": [{"quantity": "O 1s binding energy from the Fermi level, in eV", "methods_and_checks": ["Plane-wave PAW DFT in VASP 6.6.1, as the difference of total energies with and without a core hole, corrected on a surface for the hole's periodic images. Each functional takes the same structure, which r²SCAN+rVV10 in our DFT code relaxed, mostly from a learned potential's proposal. Each element's binding energies are tied to one measured line, so the functionals' agreement on their size shows little, and it's their changes between members that test them. The runs have a frozen core, and on our test molecules r²SCAN's 2p shifts of Al, Si, P and S were on average 6 to 7% larger than all-electron PySCF's, by up to 0.6 eV, and some metals' were off by as large a share or more. A small shift whose initial- and final-state parts nearly cancel can be off by a larger one. A member with unlike atoms of an element gives the sort that its note names. Unless the quantity names an element, that atom can be of another element from one member to the next, as the one that binds comes first. Outside metals each face has its own zero, its vacuum level, so a change of binding energy between faces includes that of their potentials, and spectra wouldn't show it as it stands. Members can differ in their site and coverage, and their own records have the known errors."], "members": [{"member": "O", "note": "1s of O, bonded to 2 Ta of the surface; its own record has a doubt; its sort is unchecked against measurements. Here the slab is probably too thin or too distorted, so Ta's lines may be off by 0.8 eV, which can be most of a shift, and others are less sure.", "r²SCAN": 530.43, "RPBE": 530.42, "PBEsol": 530.55}, {"member": "OH", "note": "1s of O in OH, bonded to H, and to Ta of the surface; its own record has a doubt; its sort is unchecked against measurements. Here the slab is probably too thin or too distorted, so Ta's lines may be off by 0.8 eV, which can be most of a shift, and others are less sure.", "r²SCAN": 531.43, "RPBE": 531.36, "PBEsol": 531.39}, {"member": "H2O", "note": "1s of O in H2O, bonded to 2 H, and to Ta of the surface; its own record has a doubt; its sort is unchecked against measurements. Here the slab is probably too thin or too distorted, so Ta's lines may be off by 0.8 eV, which can be most of a shift, and others are less sure.", "r²SCAN": 534.62, "RPBE": 534.44, "PBEsol": 534.44}], "agreement": {"margin": 0.1, "all methods": {"on_each_member's_sign": {"agree": 3, "disagree": 0}, "on_each_pair's_order": {"agree": 3, "disagree": 0}}, "RPBE against r²SCAN": {"on_each_member's_sign": {"agree": 3, "disagree": 0}, "on_each_pair's_order": {"agree": 3, "disagree": 0}, "mean_difference": -0.0867, "mean_absolute_difference_as_percent_of_the_mean_size": 0.0, "mean_absolute_difference_in_changes_between_members_as_percent_of_their_mean_size": 4.1}, "PBEsol against r²SCAN": {"on_each_member's_sign": {"agree": 3, "disagree": 0}, "on_each_pair's_order": {"agree": 3, "disagree": 0}, "mean_difference": -0.0333, "mean_absolute_difference_as_percent_of_the_mean_size": 0.0, "mean_absolute_difference_in_changes_between_members_as_percent_of_their_mean_size": 7.2}}}, {"quantity": "shift from the substrate's own line, of a surface atom that the species has changed, in eV", "methods_and_checks": ["Plane-wave PAW DFT in VASP 6.6.1, as the difference of total energies with and without a core hole, corrected on a surface for the hole's periodic images. Each functional takes the same structure, which r²SCAN+rVV10 in our DFT code relaxed, mostly from a learned potential's proposal. Each element's binding energies are tied to one measured line, so the functionals' agreement on their size shows little, and it's their changes between members that test them. The runs have a frozen core, and on our test molecules r²SCAN's 2p shifts of Al, Si, P and S were on average 6 to 7% larger than all-electron PySCF's, by up to 0.6 eV, and some metals' were off by as large a share or more. A small shift whose initial- and final-state parts nearly cancel can be off by a larger one. A member with unlike atoms of an element gives the sort that its note names. Unless the quantity names an element, that atom can be of another element from one member to the next, as the one that binds comes first. Outside metals each face has its own zero, its vacuum level, so a change of binding energy between faces includes that of their potentials, and spectra wouldn't show it as it stands. Members can differ in their site and coverage, and their own records have the known errors."], "members": [{"member": "O", "note": "4f7/2 of surface Ta bonded to 3 N, and to O of the species; its own record has a doubt; its sort is unchecked against measurements. Here the slab is probably too thin or too distorted, so Ta's lines may be off by 0.8 eV, which can be most of a shift, and others are less sure.", "r²SCAN": 0.24, "RPBE": 0.13, "PBEsol": 0.11}, {"member": "OH", "note": "4f7/2 of surface Ta bonded to 5 N, and to O of the species; its own record has a doubt; its sort is unchecked against measurements. Here the slab is probably too thin or too distorted, so Ta's lines may be off by 0.8 eV, which can be most of a shift, and others are less sure.", "r²SCAN": 0.29, "RPBE": 0.19, "PBEsol": 0.16}, {"member": "H2O", "note": "4f7/2 of surface Ta bonded to 5 N, and to O of the species; its own record has a doubt; its sort is unchecked against measurements. Here the slab is probably too thin or too distorted, so Ta's lines may be off by 0.8 eV, which can be most of a shift, and others are less sure.", "r²SCAN": -0.11, "RPBE": -0.14, "PBEsol": -0.14}], "agreement": {"margin": 0.1, "all methods": {"on_each_member's_sign": {"agree": 3, "disagree": 0}, "on_each_pair's_order": {"agree": 2, "disagree": 0, "too_close_to_tell": 1}}, "RPBE against r²SCAN": {"on_each_member's_sign": {"agree": 3, "disagree": 0}, "on_each_pair's_order": {"agree": 2, "disagree": 0, "too_close_to_tell": 1}, "mean_difference": -0.08, "mean_absolute_difference_as_percent_of_the_mean_size": 37.5, "mean_absolute_difference_in_changes_between_members_as_percent_of_their_mean_size": 20.0}, "PBEsol against r²SCAN": {"on_each_member's_sign": {"agree": 3, "disagree": 0}, "on_each_pair's_order": {"agree": 2, "disagree": 0, "too_close_to_tell": 1}, "mean_difference": -0.0967, "mean_absolute_difference_as_percent_of_the_mean_size": 45.3, "mean_absolute_difference_in_changes_between_members_as_percent_of_their_mean_size": 25.0}}}]}